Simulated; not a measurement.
{"formula": "Tl2TbTmS4", "space_group": "P2/m", "property": "refractive index and optical absorption", "method": {"name": "r²SCAN+rVV10 by independent particles, moved to HSE06's gap, without excitons, local fields, phonons or spin–orbit coupling", "program": "our DFT code", "known_error": "We have no test with 4f electrons held in the core, and in our tests on 54 other crystals with direct gaps over 1.2 eV, it missed the refractive index measured below the gap by 3% on average."}, "notes": ["If p, d or f levels of Tl form a band edge, spin–orbit coupling mixes them, which can brighten a weak or forbidden transition, though not one that parity forbids, and can shrink the spread between polarisations. The 4f electrons of Tb and Tm are held in the core, so every transition from or to them is missing, and the real crystal can absorb light below these onsets.", "Spin–orbit coupling, which is left out, narrows the band gap by an estimated 0.12 eV, but hardly changes the least direct one.", "The onsets share the error of HSE06's gap. In our tests on six semiconductors with 4f electrons in the core, HSE06's gap was narrower than the measured one, mostly an edge of absorption, by 0.35 eV on average and by up to 0.6.", "Coordinates of k are in the reciprocal axes of the conventional cell.", "The remaining notes are on the crystal's structure and ground state.", "Tb and Tm are calculated as trivalent, with their 4f electrons held in the core, so those moments and levels are left out. Their PAW files are pslibrary's, regenerated with an added f projector that was set by agreement with VASP.", "Tm's empty 4f level may really lie below the conduction band, and narrow the gap.", "The gap in r²SCAN+rVV10 is typically 20 to 30% too narrow, by our tests.", "With spin–orbit coupling a gap in r²SCAN+rVV10 is usually too narrow, so it needn't be nearer the real one than the gap without.", "The ground state's values with spin–orbit coupling are our DFT code's without it, plus the changes that VASP finds in r²SCAN, since our DFT code can't add it with our PAW files that hold 4f electrons in the core."], "caution": "The crystal's structure or ground state is in some doubt; see the notes after the results.", "values": {"refractive_index_at_long_wavelengths": 2.59, "electronic_permittivity": 6.68, "refractive_index_at_589_nm": 2.76, "refractive_index_at_589_nm_by_polarisation": {"along b": 2.72, "along a": 2.73, "perpendicular to the ab plane": 2.83}, "birefringence_at_long_wavelengths": 0.084, "birefringence_at_589_nm": 0.105, "abbe_number": null, "onset_of_direct_absorption_at_1_per_μm_eV": 3.28, "onset_above_band_gap_eV": 1.38, "onset_of_direct_absorption_at_10_per_μm_eV": 3.72, "direct_absorption_at_589_nm_per_μm": 0, "efficiency_of_an_ideal_solar_cell_0.5_μm_thick_by_direct_absorption_percent": 1.5}, "structure": {"cell": {"a": 6.869, "b": 3.965, "c": 7.804, "beta": 107.06}, "sites": [["Tl", "1a", 0, 0, 0], ["Tl", "1e", 0.5, 0.5, 0], ["Tb", "1f", 0, 0.5, 0.5], ["Tm", "1g", 0.5, 0, 0.5], ["S", "2m", 0.2378, 0, 0.6999], ["S", "2n", 0.2717, 0.5, 0.3021]], "relaxed_in": "r²SCAN+rVV10", "starting_structure": "a calculated one from the Alexandria database"}, "ground_state": {"method": "r²SCAN+rVV10", "program": "our DFT code", "energy_above_hull_meV_per_atom": 2, "magnetic_order_without_4f_moments": "none"}, "notes_on_the_results": {"notes": ["Every transition is moved up by 0.43 eV, which makes the least direct gap 2.36 eV, as in HSE06. The band gap in HSE06 is 1.90 eV, and without phonons nothing is absorbed between the two.", "The transition across r²SCAN+rVV10's least direct gap, at the zone-boundary point k = (0, 0, 0.5), is weak: its Kane energy 2|p|²/m is 0.02 eV, as a mean over polarisations. The first transition at that point whose mean Kane energy is 1 eV or more lies 0.94 eV higher.", "Direct absorption that is under 1 per μm, but can still matter in a thick piece, begins at the least direct gap of 2.36 eV.", "Some polarisation reaches 1 per μm at 3.25 eV, and at 3.34 eV all of them do, a spread of 0.09 eV. The first polarisation lies perpendicular to the ab plane and the last at 5° from a, 86° apart.", "Up to 9 eV, the mean ε₂, smoothed by 0.1 eV, has a peak of 16 at 4.7 eV.", "The mean index rises by 0.1483 from 656 to 486 nm, for an Abbe number of 11.9, which doesn't count, since the crystal absorbs at or near those wavelengths.", "Sunlight (AM1.5G) offers 16.9 mA/cm² above the band gap of 1.90 eV, of which a film 500 nm thick on a mirror, with no reflection at its front, absorbs 1.1 by direct transitions. With only the radiative loss of a perfect absorber with that gap, a film's efficiency would be 1.5%. With so indirect a gap a real film also absorbs with a phonon's help, as silicon does, and could be far more efficient.", "The remaining notes are on the crystal's structure and ground state.", "The ground state's band edges weren't searched for again with spin–orbit coupling, so its gap with that may be too wide."]}, "run_times": {"this_property": ["Our DFT code, HSE06 single point with band energies (8 atoms, 50 k-points, bands at 2 k-points): 74 s on 16 vCPUs (Intel Xeon).", "Our DFT code, r²SCAN+rVV10 single point with independent-particle optics (8 atoms, 80 k-points, 84 bands, k·p interpolation between the k-points): 92 s on 4 vCPUs (Intel Xeon).", "Our DFT code, r²SCAN+rVV10 single point with independent-particle optics (8 atoms, 80 k-points, 1 k-point for the optics, 25 empty bands): 23 s on 4 vCPUs (Intel Xeon).", "Together these used 27 vCPU-minutes."]}}